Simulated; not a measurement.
{"step": "PtCl2(CO)2* → PtCl(CO)2* + Cl*", "covered_by": "Pt*, 28 in the cell, or 17.7 a nm²", "face": "PtSi(011)", "about": "Part of a network of reactions for the thermal atomic layer deposition of PtSi on itself. The slab was cut from the crystal at rev-vdW-DF2's lattice (a = 5.657, b = 3.626, c = 5.967 Å), and is 8.2 Å thick, with its lowest 50% of atoms held and Si outermost. In rev-vdW-DF2 it had the lowest surface energy of 37 endings of 9 low-index faces that aren't polar, each in its smallest cell, at chemical potentials midway between those of the film's equilibria with its two neighbouring solids. In rev-vdW-DF2's tests of this slab with Cl, CO and an adatom, a finer k-mesh than the energies' moved an energy of adsorption by up to 0.02 eV (1.4%), and more held layers by 0.11 eV (9.7%), where the percentages are of those energies' mean size.", "method": "Plane-wave PAW DFT in our DFT code. rev-vdW-DF2 made the structures and vibrations, from starts that learned potentials proposed, and r²SCAN+rVV10, optB88-vdW and RPBE are single points on those structures. optB88-vdW is close kin to rev-vdW-DF2, so their agreement shows little. RPBE has no dispersion, so it binds large fragments too weakly, to the slab and to each other. A star marks what is adsorbed. Energies are electronic, with no zero-point energy unless they say so. PET-MAD ran with D3 dispersion. The slab is Pt48Si48, with its lowest 48 atoms held, in a cell of 1.58 nm² by 27.5 Å, with a dipole correction. Its k-mesh is 2×2 shifted for structures and 2×2 shifted for energies, which are extrapolated from a Gaussian smearing of 0.2 eV. Each energy had a search for lower electronic states. rev-vdW-DF2's also tested for a magnet, and the other methods have spin only where it found one. In a bond or a structure the slab's atoms are marked (s) and the layer's (l), and z is from the slab's highest atom under the layer alone. Atoms count as bonded within 1.22 times the sum of their covalent radii plus 0.1 Å, and hollows of different stacking aren't told apart. Wavenumbers are with the slab held still, so by the reduced mass the stretch of a bond to one of its atoms is too low, by up to about half where that atom is much the lighter. The layer is held still too, so the stretch of a heavy atom's bond to one of its light atoms can be several times too low. The layer serves as the surface. Its atoms stay near their places in the lowest arrangement found in which all touch the slab, and none of the slab's moves by over about 1.8 Å. Each energy is taken against that layer alone. Whatever the equation names is added to the whole layer. Whether such a layer would form, or last at a process's temperature, isn't tested here. Each reactant and product is at its lowest found, in a cell of its own with the whole layer.", "the_layer_alone_in_rev-vdW-DF2": {"copies_by_their_bonds": {"Pt to 1 Si": 14, "Pt to 1 Pt and 2 Si": 4, "Pt to 2 Pt and 1 Si": 4, "Pt to 1 Pt and 1 Si": 4, "Pt to 3 Pt and 2 Si": 2}, "contacts_of_bonding_length_between_copies": {"Pt–Pt": 84}, "it_rebuilds_the_face": "It moves atoms of the slab by up to about 1.1 Å."}, "search": "The learned potential PET-MAD began 18 scans and 40 guesses with the bonds half made, and refined the lowest. DFT tried 2 of its lowest paths, and a lower one may exist. Moves between sites are taken to be faster than the step.", "known_errors": ["Against 15 barriers of small molecules on Ru, Rh, Ir and NiAl, derived from measurements (three are those of functionals that match molecular beams, one of them RPBE), the mean absolute error was 0.41 eV (46% of the mean size) in rev-vdW-DF2, 0.50 (55%) in r²SCAN+rVV10, 0.35 (39%) in optB88-vdW and 0.16 (18%) in RPBE. On average rev-vdW-DF2 put the 7 from the gas 0.56 eV (77%) too low, the 5 splittings on the surface 0.29 eV (31%) too low and the 3 recombinations 0.28 eV (22%) too high. In rev-vdW-DF2, 29 differences between them of over 0.2 eV (0.87 on average) were 58% off, and 86% had the right sign. So rev-vdW-DF2 missed our pass mark (0.2 eV and 25%, with differences under 50% off and 85% right in sign). RPBE met it. Trends between faces are barely tested. No measured case had a halogen, a precursor or a large ligand, or was on Mo or a silicide.", "In all 26 whole reactions that were checked against tabulated enthalpies (of metal halides, carbonyls and RuO₄), all four methods put the way from the gaseous precursor to the film too far uphill, by a mean 1.6 to 1.9 eV a molecule (47% to 57% of the mean size). Their spread doesn't show this error, and how it's shared among the steps is unknown.", "That check is of clean faces. Among spectators only two values were checked, water's binding among O on Ru and CO's barrier to burning among O on Rh (with 0.44 of a layer, against the measured 0.5), and the mean absolute error was 0.18 eV (20% of the mean size) in rev-vdW-DF2, 0.33 (37%) in r²SCAN+rVV10, 0.18 (21%) in optB88-vdW and 0.27 (30%) in RPBE. These are too few for a pass.", "A lower arrangement may exist. A fragment that is no step's reactant has seldom had such a start.", "Of 161 random states and tops on covered faces, a search twice as long from another seed found one lower by over 0.1 eV for 29 (18%), by 1.12 eV at most, and only a higher one for 25. It found one for 1 of the 2 that had none.", "In 14 random cases with no spin in the narrower cells, VASP's r²SCAN+rVV10 gave the saddles' heights over their two ends within 0.008 eV of this program's on average (1.0% of their mean size), and 0.04 eV at worst."], "outcome": "The top is a saddle that was converged on DFT's forces, with a negative curvature along its mode. DFT relaxations from its two sides gave the structures before and after it. Those could stop at 0.05 eV/Å, so either may be a shelf and no true minimum.", "top_above_the_reactants_eV": {"covered": {"rev-vdW-DF2": 0.2, "r²SCAN+rVV10": 0.24, "optB88-vdW": 0.23, "RPBE": 0.17, "range": "0.07 eV, 33% of their mean size (0.04 eV without RPBE)"}}, "top_above_the_free_molecule_eV": {"covered": {"rev-vdW-DF2": -2.5, "r²SCAN+rVV10": -2.73, "optB88-vdW": -2.55, "RPBE": -1.0, "range": "1.73 eV, 79% of their mean size (0.23 eV without RPBE)", "signs": "agree"}}, "rates": {"about": "By transition-state theory, at kT/h over the highest in free energy of the top and the two sides, with no tunnelling, diffusion or count of equivalent paths. Where two fragments meet, a constant is per site, and is to be multiplied by both coverages. The adsorbate's atoms vibrate harmonically on a rigid slab, with imaginary modes and those under 50 cm⁻¹ raised to that, which understates the entropy of what is loosely bound. They leave out the layer's own vibrations and the entropy of its arrangements. The products apart have no energy here, so no rise to them is counted.", "°C": [200, 300, 400], "forward": {"rev-vdW-DF2_zero_point_change_to_the_top_eV": -0.01, "rev-vdW-DF2_prefactor_over_the_top_at_300_°C_per_s": "2.2e+12", "log10_rate_constant_per_s": {"rev-vdW-DF2": [10.3, 10.7, 10.9], "r²SCAN+rVV10": [9.9, 10.3, 10.6], "optB88-vdW": [10.0, 10.4, 10.7], "RPBE": [10.6, 10.9, 11.2], "range": [0.7, 0.6, 0.6], "range_without_RPBE": [0.4, 0.4, 0.3]}}, "from_the_gas": {"about": "Of an ideal gas that is trapped at every collision, and then either leaves or takes this step, on 15 sites a nm².", "collisions_per_site_and_s_at_10_Pa": [4500.0, 4100.0, 3800.0], "log10_chance_per_collision": {"rev-vdW-DF2": [0.0, 0.0, 0.0], "r²SCAN+rVV10": [0.0, 0.0, 0.0], "optB88-vdW": [0.0, 0.0, 0.0], "RPBE": [0.0, 0.0, 0.0], "range": [0.0, 0.0, 0.0], "range_without_RPBE": [0.0, 0.0, 0.0]}}}, "in_rev-vdW-DF2": {"apart": {"PtCl2(CO)2*": "Pt to 2 Pt; C to 1 Pt (×2); Cl to 1 Pt (×2)", "Cl*": "Cl to 2 Pt"}, "along_the_path": {"before": {"eV_against_the_top_on_the_structures_mesh": -0.1, "parting_Pt1–Cl6_Å": 2.45, "bonded": "Pt to 4 Pt; C to 1 Pt (×2); Cl to 1 Pt (×2)"}, "top": {"eV_against_the_top_on_the_structures_mesh": 0.0, "parting_Pt1–Cl6_Å": 2.9, "bonded": "Pt to 4 Pt; C to 1 Pt (×2); Cl to 1 Pt (×2)"}, "after": {"eV_against_the_top_on_the_structures_mesh": -0.23, "parting_Pt1–Cl6_Å": 4.0, "bonded": "Pt to 5 Pt; C to 1 Pt (×2); Cl to 1 Pt (×2)"}}, "at_the_top": {"bonds_to_the_slab_Å": {"Pt1–Pt(l)": [2.76, 2.78, 2.81, 3.05], "C2–Pt(l)": [1.94], "C4–Pt(l)": [1.96], "Cl6–Pt(l)": [2.31], "Cl7–Pt(l)": [2.34]}, "own_bonds_Å": {"Pt1–C2": 2.05, "C2–O3": 1.17, "Pt1–C4": 2.06, "C4–O5": 1.18, "Pt1–Cl7": 2.44}, "bader_charge_e": -0.55, "bader_charges_e": {"Pt1": 0.36, "C2": 0.93, "O3": -1.05, "C4": 0.92, "O5": -1.05, "Cl6": -0.34, "Cl7": -0.32}, "work_function_eV": {"the_layer_alone": 5.58, "with_it": 5.99}, "wavenumbers_cm-1": "69i 49 54 71 79 88 94 115 208 222 223 258 277 357 386 395 431 459 500 1815 1850", "structure_Å": "Pt1 0.00 0.00 3.29; C2 0.73 1.91 3.45; O3 0.75 2.62 4.39; C4 -1.93 0.67 3.54; O5 -2.51 1.04 4.49; Cl6 2.51 -0.61 4.61; Cl7 -0.87 -2.03 4.31; Pt(l) 1.21 1.86 1.57; Pt(l) -2.25 0.16 1.67; Pt(l) 0.46 -0.92 0.42; Pt(l) 2.26 -1.32 2.42; Pt(l) 0.22 -3.09 2.53"}}, "notes": ["On the clean face's lowest proposed path DFT found no saddle, as it only falls towards the products, so there is no top to compare."], "doubts": ["Some of these results are doubtful; see the notes after them."], "notes_on_the_results": {"doubts": ["PtCl2(CO)2* moves distant atoms of the slab or the layer by up to 0.7 Å, so its energy may include a change of the face itself.", "In rev-vdW-DF2 1 of 4 starts of PtCl2(CO)2* didn't stay as they were. The lowest of those became PtCl2(CO)* + CO*, 0.46 eV below the given state, which may be short-lived.", "The top moves distant atoms of the slab or the layer by up to 0.61 Å, so its energy may include a change of the face itself."]}, "run_times": ["a search for a fragment's layers with the learned potential PET-MAD (128 atoms): 9,086 s on 16 vCPUs (AMD EPYC).", "anneals by molecular dynamics, and relaxations with a learned potential, and not DFT (124 atoms): 121 s on one shared H100.", "relaxations with a learned potential, and not DFT (124 atoms): 1 s on one shared H100.", "rev-vdW-DF2 relaxation of a slab in our DFT code, 5 runs (124 atoms): 258 to 518 s each on 16 vCPUs (AMD EPYC, Intel Xeon).", "rev-vdW-DF2 single point on a slab in our DFT code, with a search for lower electronic states, 4 runs (124 to 131 atoms): 82 to 1,051 s each on 16 vCPUs (AMD EPYC, Intel Xeon).", "a search for a fragment's poses with the learned potential PET-MAD (131 atoms): 1,646 s on 16 vCPUs (Intel Xeon).", "a search for a step's saddles with the learned potential PET-MAD (131 atoms): 1,238 s on 16 vCPUs (Intel Xeon).", "rev-vdW-DF2 search for a saddle and its ends in our DFT code, with the learned potential PET-MAD choosing the steps (131 atoms): 1,168 s on 16 vCPUs (AMD EPYC).", "r²SCAN+rVV10 single point on a slab in our DFT code, with a search for lower electronic states, 2 runs (124 to 131 atoms): 422 to 641 s each on 16 vCPUs (Intel Xeon).", "optB88-vdW single point on a slab in our DFT code, with a search for lower electronic states, 2 runs (124 to 131 atoms): 101 to 150 s each on 16 vCPUs (AMD EPYC, Intel Xeon).", "RPBE single point on a slab in our DFT code, with a search for lower electronic states, 2 runs (124 to 131 atoms): 59 to 66 s each on 16 vCPUs (AMD EPYC, Intel Xeon).", "rev-vdW-DF2 force constants of an adsorbate by finite differences in our DFT code, 2 runs (131 atoms): 669 to 819 s each on 16 vCPUs (AMD EPYC)."]}